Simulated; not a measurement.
{"step": "Si–H + H₂O → Si–OH + H₂", "site": "a dangling bond on Si, backed by three O", "place": "3.6 Å into the amorphous SiO₂ from interface 2, strained Si₀.₅Ge₀.₅(001) under SiO₂", "stack": "SiO₂ on strained Si₀.₅Ge₀.₅(001)", "series": ["a molecule that takes the H off one passivated site (at H113, a dangling bond on Si, backed by three O) in a stack of SiO₂ on strained Si₀.₅Ge₀.₅(001), by the molecule", "water at one passivated site (at H113, a dangling bond on Si, backed by three O) in a stack of SiO₂ on strained Si₀.₅Ge₀.₅(001), by the passivant", "the step X–H + H₂O → X–OH + H₂ (X is the site's own atom), at the dangling bonds in a stack of SiO₂ on strained Si₀.₅Ge₀.₅(001)", "X–H + H₂O → X–OH + H₂ (X is the site's own atom), at the dangling bond that H113 leaves in a stack of SiO₂ on Si(001) (model 3), and in stacks of the same bonding, by the channel's share of Ge"], "model": "The clean cell has 208 atoms and is 10.9 × 10.9 Å in the plane. It repeats 18 Å of Si₀.₅Ge₀.₅ and 12 Å of amorphous SiO₂, with no vacuum. In the plane the Si₀.₅Ge₀.₅ has r²SCAN's lattice constant of Si (a = 5.444 Å). The alloy is ordered, but its atoms that bond to the film's anions are all Si, and so are those that bear H. Its band edges are those of a 16-atom cell, which in r²SCAN lay within 0.06 eV (about 10% of the gap) of the mean of six random 64-atom ones. The film is one small, fully bonded network of about 2.2 g/cm³, which stands in for the glass. The channel's atoms with one, two and three bonds to O number 2, 5 and 2 at interface 1, and 2, 5 and 0 at interface 2. The cell has the bonds of a model of SiO₂ on Si(001). That is one of 48 networks that were annealed by switching bonds under a model of springs, with six H atoms on chosen sorts of site. The learned potential PET-MAD relaxed the lowest, and r²SCAN chose among eight for a low energy, a clean gap, a small field in the channel and a usual density. The cell was aged until 47 anneals and pushes with PET-MAD proposed nothing that r²SCAN put 0.01 eV lower. r²SCAN then relaxed its atoms and its period. A real interface has many local structures, and this is only one. The disorder of so small a cell leaves a built-in field of about 0.5 V/nm in the film, in HSE06, which shifts its levels with depth.", "method": "Plane-wave PAW DFT in our DFT code, with waves that fade out about a cutoff of 510 eV and end at 561, the one k-point (¼, ¼, ¼) and 0.01 eV of Gaussian smearing. A model of springs sketched routes for this step, with its possible partners and the sides from which they meet. A learned potential followed those, and proposed 4 routes. The meta-GGA r²SCAN took a single point at each one's top, and relaxed the ends of each, with all atoms free in a fixed lattice. It ran a climbing-image nudged elastic band of five inner images on 3 of them, and the one with about the lowest top is given, with a preference for the named bonds and for low ends. The screened hybrid HSE06 then relaxed that route's ends and band again. The values in the double range-separated hybrid HISS are single points on HSE06's structures. The values in r²SCAN+rVV10 and the GGA RPBE are single points on r²SCAN's structures. The periodic images of each stage's fitted dipole are removed by this study's own model of layered dielectrics. Every functional's start, top and end were solved with a search for lower electronic states. This is one step at one site of one model, and another mechanism can be lower. The energies have no vibrations, tunnelling or temperature.", "known_errors": "Against 10 measured activation energies of H₂'s reaction with dangling bonds and of the H's loss, with zero-point terms, HSE06 was 0.35 eV off on average (16% of their size). That missed our marks, but beat predicting no change between like cases. The others' mean misses were: HISS 0.36 eV (17%), r²SCAN 0.39 eV (18%). At the Si and Ge of a channel, its barriers counted from H₂ in the gas were on average 0.33 eV too low (21%), and its energies to free an H atom 0.48 eV too high (18%). Some of the measured barriers count from H₂ dissolved in the oxide, which could move that first error by 0.1 eV (6%) either way. Those are all in Si, SiGe, SiC or SiO₂, and no other material's, passivant's or step's energy was checked. In 162 cases drawn at random, a wider search from another seed found a top over 0.1 eV lower in r²SCAN for 11, by up to 1.05 eV (65% of its barrier). In 124 cases, VASP's r²SCAN barrier on the same structures differed by 0.01 eV on average (0.9%).", "notes": ["In HSE06 and r²SCAN the program warned that an end may lie above its minimum, which would make the barrier from it too low.", "In r²SCAN another route's end, with the products placed otherwise, lies 0.13 eV under this one's, so the barrier from there is that much higher."], "conventions": "The reaction energy is the end's less the start's. Each is this route's own local minimum, with the reactants or the products side by side, and their lowest form can lie well under it. Atoms keep their numbers in the clean stack, but for added ones and the site's own H, which follow those, and z runs across the layers. Each near atom is given in one periodic image, so a bond may cross the cell's edge. An IAO charge is an atom's charge in our DFT code's intrinsic atomic orbitals.", "bonds_in_HSE06": {"broken": ["Si112–H209", "O210–H212"], "formed": ["Si112–O210", "H209–H212"]}, "barrier_eV": {"HSE06": 1.55, "HISS": 1.7, "r²SCAN": 1.51, "r²SCAN+rVV10": 1.5, "RPBE": 1.4}, "reverse_barrier_eV": {"HSE06": 1.93, "HISS": 2.11, "r²SCAN": 2.0, "r²SCAN+rVV10": 2.0, "RPBE": 1.81}, "reaction_energy_eV": {"HSE06": -0.38, "HISS": -0.42, "r²SCAN": -0.49, "r²SCAN+rVV10": -0.5, "RPBE": -0.41}, "eV over the neutral passivated site alone and H₂O in the gas": {"start": {"HSE06": -0.11, "HISS": -0.17, "r²SCAN": -0.29, "r²SCAN+rVV10": -0.47, "RPBE": 0.27}, "top": {"HSE06": 1.43, "HISS": 1.52, "r²SCAN": 1.22, "r²SCAN+rVV10": 1.03, "RPBE": 1.67}, "end": {"HSE06": -0.5, "HISS": -0.59, "r²SCAN": -0.78, "r²SCAN+rVV10": -0.97, "RPBE": -0.14}}, "agreement_of_the_functionals": {"spread_of_the_barrier": "0.30 eV, or 19% of HSE06's barrier", "all_give_the_reaction_energy_one_sign": true}, "paths": {"HSE06": {"distance_along_it_angstrom": [0.0, 2.09, 5.13, 7.18, 8.73, 11.56, 13.73], "uncorrected_energy_eV": [0.0, 0.08, -0.05, 0.04, 0.16, 1.54, -0.38], "lengths_angstrom": {"Si112–H209": [1.46, 1.46, 1.46, 1.46, 1.46, 1.69, 2.78], "Si112–O210": [3.06, 3.13, 3.61, 3.53, 3.29, 1.8, 1.62], "H209–H212": [3.17, 2.57, 2.96, 2.76, 1.98, 1.12, 0.74], "O210–H212": [0.96, 0.96, 0.96, 0.96, 0.96, 1.14, 2.47]}}, "r²SCAN": {"distance_along_it_angstrom": [0.0, 1.81, 4.18, 6.1, 8.99, 10.9, 13.11], "uncorrected_energy_eV": [0.0, 0.1, 0.06, 0.05, 0.45, 1.51, -0.49], "lengths_angstrom": {"Si112–H209": [1.46, 1.46, 1.46, 1.46, 1.46, 1.68, 2.8], "Si112–O210": [3.07, 3.01, 3.11, 3.52, 2.68, 1.81, 1.62], "H209–H212": [3.18, 2.61, 2.95, 2.96, 2.05, 1.13, 0.74], "O210–H212": [0.97, 0.96, 0.96, 0.96, 0.96, 1.14, 2.52]}}}, "hydrogen's_vibrations_in_r²SCAN": {"moving_atoms_with_all_others_held": ["H209", "H212"], "harmonic_modes_per_cm": {"start": [524, 806, 865, 1198, 2308, 3592], "top": ["1129i", 750, 1126, 1252, 1703, 2051], "end": [300, 352, 385, 498, 602, 4458]}, "zero_point_energy_to_add_eV": {"barrier": {"H": -0.15, "D": -0.106}, "reverse_barrier": {"H": 0.018, "D": 0.013}, "reaction_energy": {"H": -0.167, "D": -0.118}}}, "rates": {"about": "Estimates as (kT/h) exp(−barrier/kT), with any zero-point term above, and with no entropy or tunnelling. They are for atoms that already lie as at that end, so the supply of a reactant isn't in them. A barrier under 0.15 eV has none, nor has a path with no top between its ends, or an end that is held or that lies over a dip. The isotope ratio is from the harmonic partition functions of the modes above. An error of 0.1 eV is a factor of 18 at 125 °C, and of 6 at 400 °C.", "forward at 125 °C": {"log10_per_second": {"HSE06": -4.8, "HISS": -6.7, "r²SCAN": -4.3, "r²SCAN+rVV10": -4.2, "RPBE": -2.9}, "spread_in_decades": 3.8, "rate_over_that_with_D_for_every_moving_H": 4.2}, "forward at 400 °C": {"log10_per_second": {"HSE06": 2.7, "HISS": 1.5, "r²SCAN": 3.0, "r²SCAN+rVV10": 3.0, "RPBE": 3.8}, "spread_in_decades": 2.3, "rate_over_that_with_D_for_every_moving_H": 2.6}, "reverse at 125 °C": {"log10_per_second": {"HSE06": -11.7, "HISS": -14.0, "r²SCAN": -12.6, "r²SCAN+rVV10": -12.6, "RPBE": -10.2}, "spread_in_decades": 3.8, "rate_over_that_with_D_for_every_moving_H": 1.7}, "reverse at 400 °C": {"log10_per_second": {"HSE06": -1.4, "HISS": -2.8, "r²SCAN": -2.0, "r²SCAN+rVV10": -2.0, "RPBE": -0.5}, "spread_in_decades": 2.3, "rate_over_that_with_D_for_every_moving_H": 1.9}}, "electrons_in_HSE06": {"gap of Si₀.₅Ge₀.₅, eV": 0.74, "start": {"iao_charges": {"H209": -0.16, "O210": -0.82, "H211": 0.38, "H212": 0.39, "Si112": 1.58}, "localised orbitals over the valence edge of Si₀.₅Ge₀.₅": [{"eV": -3.25, "spin": "both", "filling": 1.0, "largest_shares": {"O210": 0.65}}]}, "top": {"iao_charges": {"H209": -0.26, "O210": -0.75, "H211": 0.44, "H212": 0.34, "Si112": 1.7}, "localised orbitals over the valence edge of Si₀.₅Ge₀.₅": [{"eV": -3.21, "spin": "both", "filling": 1.0, "largest_shares": {"H209": 0.16, "O151": 0.06, "O210": 0.05, "O199": 0.04}}]}, "end": {"iao_charges": {"H209": -0.02, "O210": -0.86, "H211": 0.43, "H212": 0.02, "Si112": 1.84}}}, "ends_in_HSE06": {"start": [{"atom": "H209", "bonds_angstrom": {"Si112": 1.458}}, {"atom": "O210", "bonds_angstrom": {"H211": 0.959, "H212": 0.965}, "bond_angles_degrees": [104.8]}, {"atom": "H211", "bonds_angstrom": {"O210": 0.959}}, {"atom": "H212", "bonds_angstrom": {"O210": 0.965}}, {"atom": "Si112", "bonds_angstrom": {"H209": 1.458, "O199": 1.622, "O195": 1.622, "O151": 1.646}, "bond_angles_degrees": [104.0, 107.4, 110.3, 110.4, 111.6, 112.9]}], "end": [{"atom": "H209", "bonds_angstrom": {"H212": 0.739}}, {"atom": "O210", "bonds_angstrom": {"H211": 0.957, "Si112": 1.62}, "bond_angles_degrees": [119.0]}, {"atom": "H211", "bonds_angstrom": {"O210": 0.957}}, {"atom": "H212", "bonds_angstrom": {"H209": 0.739}}, {"atom": "Si112", "bonds_angstrom": {"O195": 1.614, "O210": 1.62, "O199": 1.621, "O151": 1.632}, "bond_angles_degrees": [106.6, 108.2, 108.5, 109.8, 111.1, 112.5]}]}, "near_atoms_in_HSE06_angstrom": {"start": {"H212": [-1.84, 1.09, -2.3], "H209": [-0.04, -0.6, -0.31], "O210": [-1.96, 0.23, -1.89], "Si112": [-0.82, -1.74, 0.16], "H211": [-1.83, -0.4, -2.6], "O178": [0.15, 2.36, 1.05], "O199": [-1.92, -1.27, 1.25], "O151": [0.24, -2.83, 0.8], "O202": [2.39, 1.17, 1.5], "O195": [-1.54, -2.56, -1.05], "O162": [-2.25, 2.45, -0.1], "O143": [2.43, -2.34, -0.54], "Si133": [1.59, 2.55, 1.75], "Si129": [-2.85, -0.43, 2.27], "Si130": [1.55, -3.52, 0.16], "O161": [2.11, -0.96, 3.06], "Si120": [3.17, -0.05, 2.23], "H115": [-1.0, 3.15, -2.46], "O154": [-2.01, 0.02, 3.57], "H111": [-0.51, 1.98, 3.46], "O114": [-1.44, 2.67, -3.17], "Si136": [-3.72, 1.95, 0.38], "Si121": [-2.32, -3.13, -2.31], "O145": [-2.23, -2.06, -3.53], "Si1": [-1.12, 1.08, 4.44], "O150": [-4.61, 1.19, -0.73], "O205": [0.43, -2.87, 3.9], "Si4": [1.5, -1.71, 4.39], "Si124": [-1.2, 3.1, -4.71], "Si134": [-2.98, -1.76, -4.92], "O192": [-2.31, -0.4, -5.51], "O149": [-5.15, 0.65, -3.21], "O177": [-2.34, 2.31, -5.53]}, "top, those over 0.1 Å from the start": {"H212": [0.0, 0.0, 0.0], "H209": [0.08, -0.5, 1.0], "O210": [-0.34, -0.41, -1.0], "H211": [-0.9, 0.01, -1.68], "O199": [-2.13, -1.25, 1.12], "O151": [0.23, -2.79, 0.7], "O195": [-1.61, -2.57, -0.96], "H115": [-1.0, 2.98, -2.42], "O114": [-1.36, 2.46, -3.15]}, "end, those over 0.1 Å from the start": {"H212": [0.09, 0.17, 1.64], "H209": [0.2, -0.36, 2.15], "O210": [-0.31, -0.55, -0.69], "Si112": [-0.98, -1.81, 0.09], "H211": [-0.74, -0.22, -1.48], "O199": [-2.02, -1.31, 1.22], "O151": [0.22, -2.73, 0.71], "O195": [-1.78, -2.74, -0.96], "O161": [2.23, -0.97, 3.11], "H115": [-1.02, 2.98, -2.46], "O114": [-1.42, 2.51, -3.2], "Si121": [-2.4, -3.19, -2.36]}}, "other_routes_in_r²SCAN": ["Its top lies 0.05 eV over the given one's.", "Its top lies 0.10 eV over the given one's."], "run_times": ["r²SCAN relaxation in our DFT code (208 atoms): 57 s on 16 vCPUs (AMD EPYC).", "r²SCAN single point with a search for lower states in our DFT code, 4 runs (208 to 211 atoms): 113 to 369 s each on 16 vCPUs (AMD EPYC, Intel Xeon).", "sketches of the reaction's routes from a model of springs: 4 s on 2 vCPUs (AMD EPYC).", "searches for saddles and their ends with a learned potential, and not DFT (211 atoms): 150 s on one shared H100.", "r²SCAN single point in our DFT code, 4 runs (211 atoms): 52 to 71 s each on 16 vCPUs (Intel Xeon).", "r²SCAN relaxation of a reaction's end in our DFT code, 8 runs (211 atoms): 91 to 389 s each on 16 vCPUs (AMD EPYC, Intel Xeon).", "r²SCAN elastic band in our DFT code, 3 runs (211 atoms): 3,083 to 3,527 s each on 16 vCPUs (Intel Xeon).", "HSE06 relaxation in our DFT code (208 atoms): 292 s on 16 vCPUs (AMD EPYC).", "HSE06 single point with a search for lower states in our DFT code (208 atoms): 31 s on one H200.", "HSE06 relaxation of a reaction's end in our DFT code (211 atoms): 615 s on 16 vCPUs (Intel Xeon).", "HSE06 relaxation of a reaction's end in our DFT code (211 atoms): 16 s on one H100.", "HSE06 elastic band in our DFT code (211 atoms): 4,468 s on 32 vCPUs (AMD EPYC 9755).", "HSE06 single point with a search for lower states in our DFT code, 2 runs (211 atoms): 33 to 35 s each on one H100.", "HSE06 single point with a search for lower states in our DFT code (211 atoms): 1,226 s on 32 vCPUs (Intel Xeon).", "HISS single point with a search for lower states in our DFT code, 2 runs (208 to 211 atoms): 48 to 64 s each on one H100.", "HISS single point with a search for lower states in our DFT code, 2 runs (211 atoms): 496 to 701 s each on 32 vCPUs (AMD EPYC, Intel Xeon).", "RPBE single point with a search for lower states in our DFT code, 4 runs (208 to 211 atoms): 84 to 155 s each on 16 vCPUs (AMD EPYC, AMD EPYC 9755, Intel Xeon).", "r²SCAN+rVV10 single point with a search for lower states in our DFT code, 4 runs (208 to 211 atoms): 103 to 281 s each on 16 vCPUs (AMD EPYC, AMD EPYC 9755).", "r²SCAN displacements of hydrogen in our DFT code, 3 runs (211 atoms): 409 to 530 s each on 16 vCPUs (Intel Xeon)."]}